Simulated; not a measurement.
{"property": "migration barrier of a dopant or an impurity", "host": "ZnSe", "host_structure": "zinc-blende", "guest": "C", "defect": "interstitial C", "charge": 0, "unpaired_electrons": 2, "choice_of_charge": "A rough first look in r²SCAN tried the charges +4, +2, 0 and −2. This one was taken as the lowest of those over part of the gap. It needn't be the stable one at a given Fermi level.", "definition": "The highest point of the lowest path that was found on which the guest can travel without end in at least one direction, counted from the defect's lowest form (a form is a relaxed local minimum), at a fixed charge and spin. As for diffusion in equilibrium, the path needn't pass through that form, though a guest that starts there has to get out of it first. The guest may take a host atom's site while that atom stays beside it (within 3.3 Å for the lowest form, unless the path has a lower one, and about 4.7 Å on the way, or 0.3 Å more in the larger cell). It leaves out the energy to form the defect, and any trapping at others.", "method": "Plane-wave PAW DFT in our DFT code, on the host's r²SCAN lattice, with the supercell fixed and all atoms free. Forms were relaxed from many starts and joined by climbing-image elastic bands, in r²SCAN at 420 eV, in 64 sites with 2×2×2 k-points. The search then went on from its low forms and hops in 128 sites with one mean-value k-point. In all it took 175 relaxations and 136 bands in r²SCAN. r²SCAN's barrier is from single points on the deciding structures, at 520 eV with 2×2×2 k-points. HSE06's adds to each of those the change from r²SCAN to HSE06 in the 64-site cell, where both relaxed the forms and the bands. HSE06 had no search of its own. The number of unpaired electrons was held, and a path on which it changes could be lower. There is no zero-point, thermal, spin–orbit or added dispersion term.", "known_errors": "Against measured barriers of interstitials, r²SCAN missed 13 in covalent semiconductors, mostly silicon, by 0.11 eV on average (at worst 0.75 too low); 5 of H, Li and He in TiO₂, SnO₂ and In₂O₃ by 0.42 eV on average (at worst 1.15 too low); and 10 loosely measured ones, most in nitrides, by 0.43 eV on average (at worst 1.15 too low). HSE06 did about as well. None was of a halogen or in HfO₂, ZrO₂ or Al₂O₃, and a measured barrier can include trapping or be along a harder direction. The search can miss a lower form or path. A second one, with other random starts and twice the effort, moved 3 of 97 barriers by over 0.1 eV. VASP, on the same structures, came within 0.02 eV of 18 r²SCAN barriers of closed-shell defects in hosts with a gap, on average, and 0.11 at worst.", "doubts": ["Some of these results are doubtful; see the notes after them."], "migration_barrier_eV": {"r2SCAN": 1.39, "HSE06": 1.46}, "r2SCAN_barrier_is_for_travel": "in all three dimensions, to within about 0.05 eV", "directions": {"about": "These are r²SCAN's as relaxed, and those by extent count from form A. Directions and planes are in the conventional cell, and stand for their equivalents, which together may span more dimensions than one path does. All but the lowest had a lighter search, and so are upper bounds.", "r2SCAN_barriers_by_extent_of_travel_eV": {"in all three dimensions": 1.43}}, "path": {"about": "Structures and energies here are r²SCAN's as relaxed, before the final single points, and energies count from form A. A letter stands for all of a form's copies by symmetry, and a hop may be taken either way. Up to five of the lowest forms are listed, with those on the path. Other atoms than those named may lie well off their sites.", "forms": {"A": {"r2SCAN_energy_eV": 0.0, "is": "C 1.0 Å from a site of Se. Nearest to the guest are 1 Se at 1.82 Å and 2 Zn at 1.98 to 2.00 Å."}}, "hops": [{"hop": 1, "between": ["A", "A"], "largest_moves": "C by 2.7 Å", "r2SCAN_energies_along_it_eV": [0.0, 0.15, 0.66, 1.46, 0.8, 0.31, 0.09, 0.0], "is_the_highest": true}, {"hop": 2, "between": ["A", "A"], "largest_moves": "C by 1.4 Å and Se by 1.3 Å", "r2SCAN_energies_along_it_eV": [0.0, 0.21, 0.49, 0.36, 0.08, 0.0]}], "a_sequence_of_hops_that_repeats": [1, 2], "at_the_highest_saddle": "Nearest to the guest are 1 Zn at 2.04 Å, 2 Zn at 2.37 Å and 2 Se at 2.41 Å."}, "other_spins_with_energies_over_this_lowest_form": [{"unpaired_electrons": 0, "is_a_closed_shell": true, "lowest_form_eV": {"r2SCAN": 0.13, "HSE06": 0.05}, "top_of_its_path_eV": {"r2SCAN": 0.99, "HSE06": 0.88}}], "r2SCAN_as_relaxed_by_sites_in_the_supercell_eV": {"64": 1.39, "128": 1.43, "64, for the larger cell's form and saddle": 1.43}, "structures": {"about": "The cells are the host's r²SCAN ones. The atoms are those within 4.5 Å of the guest, in Å from it, as r²SCAN relaxed them. The saddle needn't lie beside the lowest form.", "space_group": "F-43m (216)", "conventional_cell_ang": [[5.666, 0.0, 0.0], [0.0, 5.666, 0.0], [0.0, 0.0, 5.666]], "supercell_ang": [[0.0, 11.332, 11.332], [11.332, 0.0, 11.332], [11.332, 11.332, 0.0]], "lowest_form": ["C 0.00 0.00 0.00", "Se 0.07 1.81 0.11", "Zn -1.33 -0.67 -1.30", "Zn 1.32 -0.68 1.34", "Se 0.03 -1.95 -2.87", "Se -2.89 -1.94 0.06", "Se 2.89 -1.95 -0.01", "Zn 1.61 2.68 -1.58", "Se -0.04 -1.94 2.92", "Zn -1.62 2.68 1.65", "Zn 1.44 -3.33 -1.42", "Zn -1.45 -3.32 1.47", "Se -2.74 0.91 -2.71", "Se 2.73 0.91 2.76", "Se 2.83 0.98 -2.80", "Se -2.84 0.98 2.86", "Zn 1.40 -0.45 -4.23", "Zn 4.25 -0.44 -1.38"], "highest_saddle": ["C 0.00 0.00 0.00", "Zn 1.79 -0.69 -0.69", "Zn -1.16 1.98 -0.56", "Zn -1.16 -0.57 1.99", "Se 0.23 -2.27 0.77", "Se 0.23 0.77 -2.27", "Se -2.82 0.77 0.77", "Se 3.16 0.74 0.75", "Zn 1.65 2.12 2.12", "Se 0.23 3.55 0.74", "Se 0.23 0.73 3.55", "Zn -1.23 -3.56 -0.71", "Zn -1.23 -0.71 -3.56", "Se -2.61 -2.08 -2.08", "Zn -4.11 -0.69 -0.69", "Se 3.08 -2.12 -2.12"]}, "notes_on_the_results": {"doubts": ["If the spin changes on the way, to 0 unpaired electrons, the barrier in r²SCAN could be as low as 0.99 eV. The crossing between the spins wasn't calculated.", "If the spin changes on the way, to 0 unpaired electrons, the barrier in HSE06 could be as low as 0.88 eV. The crossing between the spins wasn't calculated.", "In r²SCAN, in the smaller cell, this record's own spin lies at only 0.86 eV at the highest saddle of the path with 0 unpaired electrons. So the search may have missed a lower path that needs no change of spin, though that path wasn't followed in this spin, and could be higher elsewhere."]}, "warnings_in_any_run_including_those_set_aside": {"cutoff_below_recommended": "The cutoff of 420 eV is below the recommended 500 eV.", "lost_moment": "An atom or the cell lost its initial magnetic moment.", "barrier_in_doubt": "The path is highest at an end point, so it has no barrier, to the accuracy of force_tolerance.", "neb_end_point": "The last end point is at least 0.589 eV higher than another geometry on the same side of the energy maximum, so the barrier from this end point is underestimated."}, "run_times": ["a first look at one charge, with several r²SCAN relaxations side by side, in our DFT code (65 atoms): 1,158 s on 16 vCPUs (AMD EPYC).", "a stretch of the search, which is many r²SCAN relaxations and elastic bands, in our DFT code, 4 runs (65 to 129 atoms): 2,904 to 6,587 s each on 32 vCPUs (AMD EPYC).", "r²SCAN single point, in our DFT code, 6 runs (65 atoms): 34 to 106 s each on 16 vCPUs (AMD EPYC).", "a stretch of the search, which is many r²SCAN relaxations and elastic bands, in our DFT code, 9 runs (65 to 129 atoms): 660 to 6,743 s each on 16 vCPUs (AMD EPYC).", "r²SCAN single point, at the higher cutoff and on the finer mesh, in our DFT code, 9 runs (129 atoms): 210 to 489 s each on 16 vCPUs (AMD EPYC).", "relaxations in r²SCAN and then in HSE06, in our DFT code, 2 runs (65 atoms): 483 to 656 s each on 16 vCPUs (AMD EPYC).", "elastic bands in r²SCAN and then in HSE06, with their ends' relaxations, in our DFT code, 2 runs (65 atoms): 2,114 to 2,760 s each on 32 vCPUs (AMD EPYC).", "HSE06 single point, in our DFT code, 2 runs (65 atoms): 254 to 672 s each on 16 vCPUs (AMD EPYC).", "elastic bands in r²SCAN and then in HSE06, with their ends' relaxations, in our DFT code, 5 runs (65 atoms): 1,600 to 2,522 s each on 16 vCPUs (AMD EPYC).", "r²SCAN single points that test a closed shell against spin-polarised states, in our DFT code (129 atoms): 431 s on 16 vCPUs (AMD EPYC).", "r²SCAN and HSE06 single points that test a closed shell against spin-polarised states, in our DFT code, 2 runs (65 atoms): 2,545 to 2,695 s each on 16 vCPUs (AMD EPYC)."]}